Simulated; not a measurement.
{"material": "Cu(001) on WO₃(001) (monoclinic tungsten trioxide structure)", "family": "metal films on oxides and halides", "design": {"metal": "Cu(001)", "substrate": "WO3(001)"}, "interface": "Cu(001) on WO₃(001) (monoclinic tungsten trioxide structure)", "metal_structure": "fcc", "model": "A clean film on a clean face, at 0 K. It is strained to a common cell with at least six of its atoms to a layer, and never to a smaller one or a multiple of that, even where the two lattices match, so it usually meets the face at many different sites. The work of adhesion is the work to part them, or twice the metal's surface energy if that is less. The contact angle follows from it by the Young–Dupré equation.", "method": "r²SCAN+rVV10 with PAW at 450 eV, in the DFT code. The learned potential PET-MAD searched for the face's reconstruction and the film's placing, and DFT relaxed the lowest that it found, with the ceramic's lower half held and the film's outer layers rigid. There is no dipole correction. Each material's crystal and surface energy, and an insulator's band edges, were calculated once beforehand, and aren't among this design's timed runs.", "check_against_measurements": {"summary": "The work of adhesion was compared with published wetting, mostly read at second hand (Harding 1970, Ogino 1973, Li 1992, Gladkikh 2015, and others). Nearly all is of liquid drops, whose works were divided by 0.78, the median ratio of the liquids' measured tensions to the calculated surface energies. On 46 pairs, changes were 0.73 J/m² off, against 0.84 for predicting none, but changes of substrate alone were no better than predicting none, and Fe, Co and Ni on silica came out about 1 J/m² too low. So the least change is supported only for a change of metal. A single contact angle, fitted to all pairs, does better, at 0.60. Pairs that reacted in the laboratory were left out, though some are allowed here, such as Ti on MgO. The angle was not scored, and the height and the barrier are unchecked. Three pairs that were found later, on Y₂O₃ and BaTiO₃, were missed by 0.4 to 0.6 J/m², and leave those figures nearly as they are. Only 16 of the listed crystals were compared, so the rest are unchecked, as are films of Sb, Bi and compounds.", "properties": {"work of adhesion": {"bar": "missed, with an error in a change of 0.73 J/m² where at most 0.45 was allowed, and 73% of signs right where 80% were needed", "least_change_taken_as_resolved": "0.8 J/m²"}}, "failed": {"a work of adhesion's change between two substrates": "an error in a change of 0.68 J/m², against a bar of 0.45 and 0.60 for predicting no change"}}, "known_limit": "The work to part is the strained film's, while the metal's surface energy is the unstrained one. The contact angle, the cap on the work of adhesion and any interface energy therefore mix the two, and may be biased where the strain changes the film's area by over 5%, as it does in this cell. The size of that bias wasn't calculated.", "warnings": ["A barrier below about 1 eV may be no barrier at all, since r²SCAN's Fermi level stops near its own conduction edge, which lies up to 0.8 eV below HSE06's.", "There is no Hubbard U, and no spin unless the metal is a magnet, so electrons that pass to the oxide's cations are poorly described."], "work_of_adhesion_J_per_m2": 0.9, "work_to_part_J_per_m2": 0.9, "work_to_part_before_sides_relax_J_per_m2": 1.3, "work_to_part_by_PET_MAD_J_per_m2": 0.61, "given_back_as_sides_relax_J_per_m2": {"film": 0.03, "ceramic": 0.38}, "contact_angle_degrees": 124, "metal_surface_energy_J_per_m2": 2.02, "ceramic_surface_energy_mean_of_both_faces_J_per_m2": 0.64, "first_layer_above_highest_ceramic_atom_angstrom": 1.55, "first_layer_to_nearest_ceramic_atom": {"Cu–O": {"least_angstrom": 1.94, "mean_angstrom": 2.67, "film_atoms": 9, "film_atoms_near_the_least": 4, "near_means_within_angstrom": 0.35}, "Cu–W": {"least_angstrom": 3.47, "mean_angstrom": 3.88, "film_atoms": 9, "film_atoms_near_the_least": 4, "near_means_within_angstrom": 0.35}}, "in_the_top_angstrom_of_a_cell_of_the_bare_face": "2 O", "area_angstrom2": 54.1, "film_principal_strains": [-0.0161, -0.0367], "angle_as_laid_between_film_shortest_in_plane_bond_and_face_shortest_repeat_degrees": 0.0, "k_mesh": [4, 4, 1], "electron_barrier_with_HSE06_edges_eV": 0.27, "ceramic_HSE06_gap_on_its_mesh_eV": 3.1, "barrier_range_over_the_middle_atoms_eV": 0.43, "barrier_definition": "The bulk's HSE06 conduction edge, lined up on the electrostatic potential at the slab's middle atoms, less the slab's r²SCAN+rVV10 Fermi level. The range is the span of those atoms' line-ups. That span is between single sites of a thin, relaxed slab, and isn't the mean's error. In 173 test designs the innermost atoms alone moved the mean by at most about 0.25 eV.", "bulk_HSE06_and_r2SCAN_edges_seconds_on_16_CPUs": 1172, "crystals": ["WO₃ is indexed in P21/c, with a = 7.277 Å, b = 7.432 Å, c = 10.402 Å, β = 132.9°, as DFT relaxed it. It started from the Crystallography Open Database's entry 2106382, which PET-MAD relaxed first."], "structure_relaxed_by_PET_MAD": {"cell_angstrom": [[7.277, 0.0, 0.0], [0.0, 7.432, 0.0], [0.0, 0.0, 33.929]], "elements": ["O", "O", "O", "O", "O", "W", "W", "O", "O", "W", "W", "O", "O", "O", "O", "O", "O", "O", "O", "O", "O", "W", "W", "O", "O", "W", "W", "O", "O", "O", "O", "O", "O", "O", "O", "O", "O", "W", "W", "O", "O", "W", "W", "O", "O", "O", "O", "O", "O", "O", "O", "O", "O", "W", "W", "O", "O", "W", "W", "O", "O", "O", "O", "O", "Cu", "Cu", "Cu", "Cu", "Cu", "Cu", "Cu", "Cu", "Cu", "Cu", "Cu", "Cu", "Cu", "Cu", "Cu", "Cu", "Cu", "Cu", "Cu", "Cu", "Cu", "Cu", "Cu", "Cu", "Cu", "Cu", "Cu", "Cu", "Cu", "Cu", "Cu", "Cu", "Cu", "Cu", "Cu", "Cu"], "positions_angstrom": [[2.496, 3.862, 5.516], [5.544, 0.292, 5.5], [6.014, 5.604, 7.262], [0.443, 0.199, 7.166], [0.349, 3.53, 7.195], [5.916, 3.893, 7.898], [2.147, 7.356, 7.901], [2.436, 1.771, 7.266], [1.993, 5.554, 7.687], [2.249, 3.606, 7.164], [5.81, 0.164, 7.158], [4.001, 7.247, 7.718], [4.058, 3.915, 7.767], [5.695, 1.956, 7.661], [6.216, 4.09, 9.584], [1.895, 0.189, 9.588], [6.154, 7.292, 9.467], [1.942, 3.378, 9.484], [2.492, 5.518, 11.187], [4.108, 3.466, 11.165], [4.07, 0.284, 11.188], [2.287, 7.246, 11.736], [5.888, 3.876, 11.767], [6.212, 1.935, 11.24], [5.605, 5.664, 11.728], [5.929, 0.155, 11.164], [2.243, 3.537, 11.184], [0.48, 4.001, 11.773], [0.415, 7.172, 11.783], [2.046, 1.812, 11.741], [2.609, 7.055, 13.41], [5.633, 3.508, 13.427], [2.61, 3.924, 13.506], [5.634, 0.377, 13.523], [6.172, 5.581, 15.218], [0.565, 0.209, 15.155], [0.471, 3.428, 15.161], [5.965, 3.847, 15.706], [2.343, 7.261, 15.726], [2.613, 1.751, 15.232], [2.054, 5.484, 15.678], [2.328, 3.546, 15.148], [5.977, 0.153, 15.176], [4.181, 7.139, 15.745], [4.125, 3.913, 15.771], [5.778, 1.875, 15.756], [6.26, 3.98, 17.467], [2.117, 0.094, 17.482], [6.366, 7.186, 17.325], [2.01, 3.371, 17.334], [2.566, 5.484, 19.223], [4.178, 3.494, 19.182], [4.244, 0.187, 19.194], [2.415, 7.291, 19.562], [6.008, 3.792, 19.547], [6.27, 1.857, 19.189], [5.793, 5.627, 19.59], [6.099, 0.038, 18.994], [2.316, 3.552, 19.011], [0.624, 3.916, 19.711], [0.516, 7.204, 19.737], [2.211, 1.816, 19.615], [2.638, 7.185, 21.353], [5.829, 3.529, 21.324], [9.547, 3.481, 22.972], [9.706, 1.049, 22.89], [9.703, 5.911, 22.887], [7.153, 3.519, 22.886], [7.263, 1.03, 23.007], [7.263, 6.012, 23.009], [11.931, 3.501, 22.896], [12.143, 1.016, 23.028], [12.139, 5.997, 23.024], [10.85, 4.733, 24.759], [10.85, 2.26, 24.76], [10.886, -0.22, 24.802], [8.426, 4.743, 24.756], [8.426, 2.262, 24.765], [8.49, -0.212, 24.789], [6.004, 4.733, 24.797], [6.005, 2.29, 24.798], [6.052, -0.206, 24.806], [9.657, 3.505, 26.649], [9.657, 1.028, 26.649], [9.657, 5.983, 26.649], [7.231, 3.505, 26.649], [7.231, 1.028, 26.649], [7.231, 5.983, 26.649], [12.082, 3.505, 26.649], [12.082, 1.028, 26.649], [12.082, 5.983, 26.649], [10.87, 4.744, 28.429], [10.87, 2.267, 28.429], [10.87, -0.211, 28.429], [8.444, 4.744, 28.429], [8.444, 2.267, 28.429], [8.444, -0.211, 28.429], [6.018, 4.744, 28.429], [6.018, 2.267, 28.429], [6.018, -0.211, 28.429]]}, "structure_relaxed_by_DFT": {"cell_angstrom": [[7.277, 0.0, 0.0], [0.0, 7.432, 0.0], [0.0, 0.0, 33.929]], "elements": ["O", "O", "O", "O", "O", "W", "W", "O", "O", "W", "W", "O", "O", "O", "O", "O", "O", "O", "O", "O", "O", "W", "W", "O", "O", "W", "W", "O", "O", "O", "O", "O", "O", "O", "O", "O", "O", "W", "W", "O", "O", "W", "W", "O", "O", "O", "O", "O", "O", "O", "O", "O", "O", "W", "W", "O", "O", "W", "W", "O", "O", "O", "O", "O", "Cu", "Cu", "Cu", "Cu", "Cu", "Cu", "Cu", "Cu", "Cu", "Cu", "Cu", "Cu", "Cu", "Cu", "Cu", "Cu", "Cu", "Cu", "Cu", "Cu", "Cu", "Cu", "Cu", "Cu", "Cu", "Cu", "Cu", "Cu", "Cu", "Cu", "Cu", "Cu", "Cu", "Cu", "Cu", "Cu"], "positions_angstrom": [[2.496, 3.862, 5.516], [5.544, 0.292, 5.5], [6.014, 5.604, 7.262], [0.443, 0.199, 7.166], [0.349, 3.53, 7.195], [5.916, 3.893, 7.898], [2.147, 7.356, 7.901], [2.436, 1.771, 7.266], [1.993, 5.554, 7.687], [2.249, 3.606, 7.164], [5.81, 0.164, 7.158], [4.001, 7.247, 7.718], [4.058, 3.915, 7.767], [5.695, 1.956, 7.661], [6.216, 4.09, 9.584], [1.895, 0.189, 9.588], [6.154, 7.292, 9.467], [1.942, 3.378, 9.484], [2.492, 5.518, 11.187], [4.108, 3.466, 11.165], [4.07, 0.284, 11.188], [2.287, 7.246, 11.736], [5.888, 3.876, 11.767], [6.212, 1.935, 11.24], [5.605, 5.664, 11.728], [5.929, 0.155, 11.164], [2.243, 3.537, 11.184], [0.48, 4.001, 11.773], [0.415, 7.172, 11.783], [2.046, 1.812, 11.741], [2.609, 7.055, 13.41], [5.633, 3.508, 13.427], [2.61, 3.924, 13.506], [5.634, 0.377, 13.523], [6.175, 5.59, 15.209], [0.56, 0.24, 15.149], [0.483, 3.454, 15.155], [5.991, 3.817, 15.733], [2.322, 7.328, 15.755], [2.613, 1.784, 15.263], [2.059, 5.523, 15.668], [2.349, 3.612, 15.167], [5.964, 0.116, 15.18], [4.171, 7.17, 15.762], [4.139, 3.948, 15.775], [5.778, 1.889, 15.75], [6.298, 3.979, 17.479], [2.086, 0.135, 17.503], [6.384, 7.196, 17.335], [2.018, 3.426, 17.344], [2.611, 5.515, 19.229], [4.198, 3.468, 19.176], [4.261, 0.23, 19.183], [2.423, 7.361, 19.583], [6.035, 3.75, 19.561], [6.316, 1.85, 19.224], [5.786, 5.621, 19.583], [6.109, 0.003, 19.012], [2.341, 3.621, 19.019], [0.64, 3.954, 19.729], [0.534, 7.187, 19.773], [2.2, 1.852, 19.627], [2.683, 7.226, 21.353], [5.842, 3.542, 21.327], [9.558, 3.51, 22.926], [9.65, 1.088, 22.858], [9.653, 5.926, 22.844], [7.175, 3.502, 22.85], [7.214, 1.009, 22.935], [7.219, 6.005, 22.931], [11.928, 3.51, 22.864], [12.096, 1.021, 22.955], [12.097, 6.004, 22.945], [10.835, 4.754, 24.706], [10.834, 2.267, 24.709], [10.85, -0.208, 24.735], [8.399, 4.755, 24.698], [8.399, 2.262, 24.701], [8.451, -0.209, 24.719], [5.982, 4.735, 24.726], [5.982, 2.285, 24.729], [6.011, -0.21, 24.735], [9.631, 3.509, 26.575], [9.631, 1.032, 26.575], [9.631, 5.986, 26.575], [7.206, 3.509, 26.575], [7.206, 1.032, 26.575], [7.206, 5.986, 26.575], [12.057, 3.509, 26.575], [12.057, 1.032, 26.575], [12.057, 5.986, 26.575], [10.844, 4.748, 28.355], [10.844, 2.27, 28.355], [10.844, -0.207, 28.355], [8.419, 4.748, 28.355], [8.419, 2.27, 28.355], [8.419, -0.207, 28.355], [5.993, 4.748, 28.355], [5.993, 2.27, 28.355], [5.993, -0.207, 28.355]]}, "run_times": ["search of a film's placings with PET-MAD (100 atoms): 172 s on 16 vCPUs (AMD EPYC).", "r²SCAN+rVV10 relaxation of a slab, 5 runs (36 to 100 atoms): 54 to 739 s each on 16 vCPUs (AMD EPYC, Intel Xeon).", "r²SCAN+rVV10 levels of a slab (100 atoms): 484 s on 16 vCPUs (Intel Xeon)."]}